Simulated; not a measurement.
{"formula": "KLiI2", "space_group": "Cmcm", "property": "spin–orbit splittings at the band edges", "method": {"name": "r²SCAN with spin–orbit coupling", "program": "dft", "known_error": "In our tests on 11 semiconductors with no atom heavier than tellurium, r²SCAN's split-off energies were typically 5% under the measured ones (in Carrier and Wei, arXiv:cond-mat/0403409), while its gaps are usually too narrow, and its spin splittings have had only one test against measurement (Sakano et al., arXiv:1205.3005)."}, "notes": ["The bands, and so the gap, were made self-consistent with spin–orbit coupling, with no atom moved.", "The crystal has an inversion, which with time reversal keeps every level twofold, so no band's spins are split.", "The remaining notes are on the crystal's structure and ground state.", "The gap of a halide in r²SCAN+rVV10 is typically 25 to 35% too narrow, by our tests.", "With spin–orbit coupling a gap in r²SCAN+rVV10 is usually too narrow, so it needn't be nearer the real one than the gap without."], "structure": {"cell": {"a": 4.601, "b": 15.498, "c": 8.183}, "sites": [["K", "4c", 0, 0.3839, 0.25], ["Li", "4c", 0, 0.1184, 0.25], ["I", "4a", 0, 0, 0], ["I", "4c", 0, 0.7135, 0.25]], "relaxed_in": "r²SCAN+rVV10", "starting_structure": "a calculated one, made by putting other elements into a structure from the Materials Project or the Crystallography Open Database and relaxing it with the learned potential PET-OMat"}, "values": {"r²SCAN_gap_without_the_coupling_eV": 4.58, "r²SCAN_gap_with_the_coupling_eV": 4.35, "valence_top_at": "Γ", "conduction_bottom_at": "Γ", "valence_spin_splitting_meV": 0, "valence_spin_splitting_coefficient_α_eV_Å": 0, "conduction_spin_splitting_meV": 0, "conduction_spin_splitting_coefficient_α_eV_Å": 0}, "ground_state": {"method": "r²SCAN+rVV10", "program": "dft", "energy_above_hull_meV_per_atom": 13, "magnetic_order": "none"}, "notes_on_the_results": {"notes": ["Without the coupling, neither edge is a threefold level that lies clear of the other bands, so no split-off energy is given."]}, "run_times": {"this_property": ["r²SCAN single point, 2 runs (8 atoms): 9 s (45 k-points) and 16 s (144 k-points) on 4 vCPUs (Intel Xeon).", "r²SCAN single point with band energies, 2 runs (8 atoms, 45 k-points): 14 s (bands at 4 k-points) and 25 s (bands at 45 k-points) on 4 vCPUs (Intel Xeon).", "r²SCAN+SOC single point with band energies (8 atoms, 45 k-points, with a search for the band edges over many further k-points): 14 s on 16 vCPUs (Intel Xeon).", "Together these used 8.0 vCPU-minutes."]}}